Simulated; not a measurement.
{"material": "GaN/In₀.₁₂₅Al₀.₅Ga₀.₃₇₅N on GaN(0001)", "family": "junctions of wurtzite nitrides and oxides", "design": {"substrate": "GaN", "face": "0001", "first": "GaN", "second": "In0.125Al0.5Ga0.375N"}, "junction": "GaN/In₀.₁₂₅Al₀.₅Ga₀.₃₇₅N on GaN(0001)", "substrate": "GaN", "face": "0001", "method": "VASP. Each layer is strained to the substrate's lattice and relaxed in r²SCAN+rVV10. Its band edges are HSE06's, plus the shift that spin–orbit coupling gives the valence edge in r²SCAN. A superlattice of the two, relaxed in r²SCAN, lines them up. An alloy's conduction edge is the centre of its lowest unfolded valley.", "check_against_measurements": {"summary": "Against ten measured wurtzite junctions, all with GaN or ZnO as one side, changes in the barrier for holes were worse than predicting none. That comes from ScAlN on GaN, which missed a second-hand value (Jin et al., 2020, as quoted by Lonergan et al., 2026) by 0.79 eV. Our DFT code gives the same barrier within 0.01, and the cause is unchecked. Scandium was left out of these rules after that was seen. The other nine missed by 0.07 on average, where their measured barriers average only 0.11 and none is over 0.25, so they miss the bar too. Of four barriers for electrons, two came out at about half the measured value, and one at over twice it. Larger barriers are unchecked, and the gaps weren't scored.", "properties": {"barrier for electrons": {"bar": "missed, with only four measured junctions against the six needed, which were 0.18 eV off on barriers that average 0.33", "least_change_taken_as_resolved": "0.35 eV"}, "barrier for holes": {"bar": "missed, with an error in a change of 0.25 eV, or 0.09 without one junction with scandium, where predicting no change has 0.17 and the bar is half of that", "least_change_taken_as_resolved": "0.35 eV"}}, "failed": {"barrier for holes, counting one junction with scandium, which was then left out of the family": "an error in a change of 0.25 eV, against a bar of 0.09 and 0.17 for predicting no change"}}, "limits": "The atoms are at rest and the interfaces abrupt. Each layer is taken as coherent and uniform, whether or not it could be grown so. This method's gaps are mostly too small, by up to about 0.3 eV in cubic III–V compounds, 0.5 in cubic II–VI ones and 0.9 in ZnO, so it can close a narrow gap that is really open. On this polar face the layers' polarisation gives them fields. The barriers are the steps at the interfaces, without those. An alloy's small cell can split its top valence bands without any strain, which lifts its valence edge. The small cell also mixes the valleys, so the conduction edge can lie 0.3 eV above the cell's lowest level, and is then uncertain by about 0.1. The line-up is the mean over two cuts of the alloy's cell, of which the first is shown.", "definition": "A barrier is the step in energy that a carrier meets in passing from the first layer into the second, as the mean of the superlattice's two interfaces. For electrons it is the second layer's conduction edge less the first's, and for holes the first layer's valence edge less the second's.", "barriers_eV": {"HSE06": {"electrons": 0.154, "holes": 0.13}, "HSE06 with spin–orbit coupling": {"electrons": 0.154, "holes": 0.132}}, "alignment_as_calculated": "of type I, with both carriers in the first layer, though its smaller barrier is near enough to zero for the method's error to change the type", "fields_along_0001_in_the_superlattices_layers_MV_per_cm": [-0.6, 1.7], "first_layer": {"material": "GaN", "cell": "four atoms", "unstrained_a_by_Vegards_law_A": 3.182, "mean_strain_in_plane_percent": 0.0, "strain_along_growth_axis_percent": -0.0, "mean_tensile_stress_in_plane_GPa": 0.0, "mean_bond_lengths_A": {"Ga–N": 1.947}, "band_gap_eV": {"HSE06": 3.224, "HSE06 with spin–orbit coupling": 3.223}, "HSE06_valleys_above_conduction_edge_eV": {"Γ": [-0.0], "U": [2.18, 2.18, 2.18], "K": [3.11], "M": [3.15, 3.15, 3.15]}, "r2SCAN_splitting_of_top_two_valence_bands_eV": 0.004, "structure_before_relaxing": {"cell_A": [[3.182, 0.0, 0.0], [-1.591, 2.756, 0.0], [0.0, 0.0, 5.181]], "symbols": ["Ga", "N", "Ga", "N"], "positions_A": [[0.0, 1.837, 1.295], [0.0, 1.837, 3.238], [1.591, 0.919, 3.886], [1.591, 0.919, 0.648]]}, "structure_after_relaxing": {"cell_A": [[3.182, 0.0, 0.0], [-1.591, 2.756, 0.0], [0.0, 0.0, 5.181]], "symbols": ["Ga", "N", "Ga", "N"], "positions_A": [[0.0, 1.837, 1.291], [0.0, 1.837, 3.243], [1.591, 0.919, 3.881], [1.591, 0.919, 0.652]]}}, "second_layer": {"material": "In0.125Al0.5Ga0.375N", "cell": "one special quasirandom structure of 32 atoms", "unstrained_a_by_Vegards_law_A": 3.187, "mean_strain_in_plane_percent": -0.16, "strain_along_growth_axis_percent": 0.31, "mean_tensile_stress_in_plane_GPa": -0.4, "mean_bond_lengths_A": {"Al–N": 1.902, "Ga–N": 1.956, "In–N": 2.096}, "band_gap_eV": {"HSE06": 3.508, "HSE06 with spin–orbit coupling": 3.509}, "HSE06_valleys_above_conduction_edge_eV": {"Γ": [0.0], "U": [1.86, 1.82, 1.87], "K": [2.48], "M": [2.68, 2.69, 2.77]}, "r2SCAN_splitting_of_top_two_valence_bands_by_strain_and_the_cells_low_symmetry_eV": 0.135, "structure_before_relaxing": {"cell_A": [[6.364, 0.0, 0.0], [-3.182, 5.511, 0.0], [0.0, 0.0, 10.294]], "symbols": ["Al", "N", "Ga", "N", "Ga", "N", "Al", "N", "Ga", "N", "Al", "N", "In", "N", "Al", "N", "Al", "N", "Ga", "N", "Ga", "N", "Al", "N", "Al", "N", "In", "N", "Al", "N", "Ga", "N"], "positions_A": [[0.0, 1.837, 1.287], [0.0, 1.837, 3.217], [1.591, 0.919, 3.86], [1.591, 0.919, 0.643], [0.0, 1.837, 6.434], [0.0, 1.837, 8.364], [1.591, 0.919, 9.007], [1.591, 0.919, 5.79], [-1.591, 4.593, 1.287], [-1.591, 4.593, 3.217], [0.0, 3.674, 3.86], [0.0, 3.674, 0.643], [-1.591, 4.593, 6.434], [-1.591, 4.593, 8.364], [0.0, 3.674, 9.007], [0.0, 3.674, 5.79], [3.182, 1.837, 1.287], [3.182, 1.837, 3.217], [4.773, 0.919, 3.86], [4.773, 0.919, 0.643], [3.182, 1.837, 6.434], [3.182, 1.837, 8.364], [4.773, 0.919, 9.007], [4.773, 0.919, 5.79], [1.591, 4.593, 1.287], [1.591, 4.593, 3.217], [3.182, 3.674, 3.86], [3.182, 3.674, 0.643], [1.591, 4.593, 6.434], [1.591, 4.593, 8.364], [3.182, 3.674, 9.007], [3.182, 3.674, 5.79]]}, "structure_after_relaxing": {"cell_A": [[6.364, 0.0, 0.0], [-3.182, 5.511, 0.0], [0.0, 0.0, 10.316]], "symbols": ["Al", "N", "Ga", "N", "Ga", "N", "Al", "N", "Ga", "N", "Al", "N", "In", "N", "Al", "N", "Al", "N", "Ga", "N", "Ga", "N", "Al", "N", "Al", "N", "In", "N", "Al", "N", "Ga", "N"], "positions_A": [[-0.009, 1.838, 1.255], [-0.013, 1.874, 3.165], [1.597, 0.937, 3.791], [1.578, 0.974, 0.651], [0.01, 1.852, 6.438], [-0.003, 1.842, 8.436], [1.575, 0.937, 9.083], [1.597, 1.035, 5.736], [-1.568, 4.601, 1.24], [-1.464, 4.621, 3.195], [0.025, 3.673, 3.8], [0.048, 3.639, 0.636], [-1.546, 4.605, 6.498], [-1.56, 4.616, 8.623], [0.01, 3.663, 9.072], [0.143, 3.644, 5.702], [3.191, 1.812, 1.225], [3.199, 1.72, 3.092], [4.769, 0.907, 3.833], [4.785, 0.919, 0.618], [3.18, 1.819, 6.498], [3.172, 1.785, 8.467], [4.774, 0.915, 9.03], [4.776, 0.875, 5.829], [1.57, 4.61, 1.241], [1.464, 4.636, 3.11], [3.159, 3.662, 3.844], [3.138, 3.655, 0.716], [1.572, 4.588, 6.482], [1.529, 4.617, 8.398], [3.149, 3.671, 9.068], [3.063, 3.641, 5.961]]}}, "superlattice_before_relaxing": {"cell_A": [[6.364, 0.0, 0.0], [-3.182, 5.511, 0.0], [0.0, 0.0, 31.016]], "symbols": ["Ga", "N", "Ga", "N", "Ga", "N", "Ga", "N", "Ga", "N", "Ga", "N", "Ga", "N", "Ga", "N", "Ga", "N", "Ga", "N", "Ga", "N", "Ga", "N", "Ga", "N", "Ga", "N", "Ga", "N", "Ga", "N", "Ga", "N", "Ga", "N", "Ga", "N", "Ga", "N", "Ga", "N", "Ga", "N", "Ga", "N", "Ga", "N", "Al", "N", "Ga", "N", "Ga", "N", "Al", "N", "Ga", "N", "Al", "N", "In", "N", "Al", "N", "Al", "N", "Ga", "N", "Ga", "N", "Al", "N", "Al", "N", "In", "N", "Al", "N", "Ga", "N", "Al", "N", "Ga", "N", "Ga", "N", "Al", "N", "Al", "N", "Ga", "N", "Al", "N", "In", "N"], "positions_A": [[0.0, 1.837, 1.291], [-0.0, 1.837, 3.243], [1.591, 0.919, 3.881], [1.591, 0.919, 0.652], [0.0, 1.837, 6.471], [-0.0, 1.837, 8.423], [1.591, 0.919, 9.062], [1.591, 0.919, 5.833], [0.0, 1.837, 11.652], [-0.0, 1.837, 13.604], [1.591, 0.919, 14.243], [1.591, 0.919, 11.014], [-1.591, 4.593, 1.291], [-1.591, 4.593, 3.243], [-0.0, 3.674, 3.881], [0.0, 3.674, 0.652], [-1.591, 4.593, 6.471], [-1.591, 4.593, 8.423], [-0.0, 3.674, 9.062], [0.0, 3.674, 5.833], [-1.591, 4.593, 11.652], [-1.591, 4.593, 13.604], [-0.0, 3.674, 14.243], [0.0, 3.674, 11.014], [3.182, 1.837, 1.291], [3.182, 1.837, 3.243], [4.773, 0.919, 3.881], [4.773, 0.919, 0.652], [3.182, 1.837, 6.471], [3.182, 1.837, 8.423], [4.773, 0.919, 9.062], [4.773, 0.919, 5.833], [3.182, 1.837, 11.652], [3.182, 1.837, 13.604], [4.773, 0.919, 14.243], [4.773, 0.919, 11.014], [1.591, 4.593, 1.291], [1.591, 4.593, 3.243], [3.182, 3.674, 3.881], [3.182, 3.674, 0.652], [1.591, 4.593, 6.471], [1.591, 4.593, 8.423], [3.182, 3.674, 9.062], [3.182, 3.674, 5.833], [1.591, 4.593, 11.652], [1.591, 4.593, 13.604], [3.182, 3.674, 14.243], [3.182, 3.674, 11.014], [-0.009, 1.838, 16.798], [-0.013, 1.874, 18.708], [1.597, 0.937, 19.334], [1.578, 0.974, 16.194], [0.01, 1.852, 21.981], [-0.003, 1.842, 23.979], [1.575, 0.937, 24.626], [1.597, 1.035, 21.279], [-1.568, 4.601, 16.782], [-1.464, 4.621, 18.738], [0.025, 3.673, 19.342], [0.048, 3.639, 16.179], [-1.546, 4.605, 22.041], [-1.56, 4.616, 24.165], [0.01, 3.663, 24.615], [0.143, 3.644, 21.245], [3.191, 1.812, 16.768], [3.199, 1.72, 18.634], [4.769, 0.907, 19.376], [4.785, 0.919, 16.161], [3.18, 1.819, 22.04], [3.172, 1.785, 24.01], [4.774, 0.915, 24.572], [4.776, 0.875, 21.372], [1.57, 4.61, 16.783], [1.464, 4.636, 18.653], [3.159, 3.662, 19.387], [3.138, 3.655, 16.259], [1.572, 4.588, 22.025], [1.529, 4.617, 23.941], [3.149, 3.671, 24.611], [3.063, 3.641, 21.504], [-0.009, 1.838, 27.113], [-0.013, 1.874, 29.023], [1.597, 0.937, 29.649], [1.578, 0.974, 26.509], [-1.568, 4.601, 27.098], [-1.464, 4.621, 29.053], [0.025, 3.673, 29.658], [0.048, 3.639, 26.494], [3.191, 1.812, 27.083], [3.199, 1.72, 28.95], [4.769, 0.907, 29.691], [4.785, 0.919, 26.476], [1.57, 4.61, 27.099], [1.464, 4.636, 28.968], [3.159, 3.662, 29.702], [3.138, 3.655, 26.574]]}, "superlattice_after_relaxing": {"cell_A": [[6.364, 0.0, 0.0], [-3.182, 5.511, 0.0], [0.0, 0.0, 31.016]], "symbols": ["Ga", "N", "Ga", "N", "Ga", "N", "Ga", "N", "Ga", "N", "Ga", "N", "Ga", "N", "Ga", "N", "Ga", "N", "Ga", "N", "Ga", "N", "Ga", "N", "Ga", "N", "Ga", "N", "Ga", "N", "Ga", "N", "Ga", "N", "Ga", "N", "Ga", "N", "Ga", "N", "Ga", "N", "Ga", "N", "Ga", "N", "Ga", "N", "Al", "N", "Ga", "N", "Ga", "N", "Al", "N", "Ga", "N", "Al", "N", "In", "N", "Al", "N", "Al", "N", "Ga", "N", "Ga", "N", "Al", "N", "Al", "N", "In", "N", "Al", "N", "Ga", "N", "Al", "N", "Ga", "N", "Ga", "N", "Al", "N", "Al", "N", "Ga", "N", "Al", "N", "In", "N"], "positions_A": [[-0.001, 1.846, 1.252], [-0.0, 1.841, 3.219], [1.587, 0.92, 3.879], [1.593, 0.921, 0.619], [0.002, 1.837, 6.475], [0.002, 1.836, 8.427], [1.595, 0.917, 9.059], [1.589, 0.92, 5.832], [0.002, 1.835, 11.643], [0.002, 1.834, 13.593], [1.588, 0.92, 14.246], [1.595, 0.916, 11.015], [-1.568, 4.6, 1.29], [-1.579, 4.598, 3.244], [-0.0, 3.672, 3.885], [0.002, 3.677, 0.563], [-1.592, 4.592, 6.465], [-1.59, 4.592, 8.42], [0.002, 3.675, 9.059], [0.001, 3.672, 5.836], [-1.59, 4.591, 11.657], [-1.591, 4.591, 13.617], [0.004, 3.666, 14.238], [0.001, 3.675, 11.015], [3.182, 1.819, 1.306], [3.183, 1.827, 3.253], [4.778, 0.921, 3.88], [4.77, 0.918, 0.619], [3.183, 1.839, 6.462], [3.184, 1.837, 8.419], [4.773, 0.917, 9.058], [4.778, 0.92, 5.833], [3.184, 1.836, 11.655], [3.185, 1.836, 13.612], [4.781, 0.918, 14.245], [4.773, 0.917, 11.012], [1.568, 4.599, 1.296], [1.579, 4.598, 3.247], [3.183, 3.676, 3.86], [3.181, 3.674, 0.79], [1.595, 4.592, 6.465], [1.594, 4.592, 8.421], [3.184, 3.673, 9.059], [3.184, 3.675, 5.821], [1.594, 4.591, 11.652], [1.596, 4.591, 13.607], [3.182, 3.672, 14.26], [3.185, 3.672, 11.015], [-0.004, 1.837, 16.799], [-0.009, 1.875, 18.708], [1.598, 0.938, 19.339], [1.585, 0.958, 16.203], [0.009, 1.852, 21.983], [-0.008, 1.842, 23.979], [1.572, 0.939, 24.625], [1.598, 1.037, 21.282], [-1.569, 4.596, 16.802], [-1.465, 4.619, 18.751], [0.029, 3.672, 19.346], [0.037, 3.644, 16.189], [-1.542, 4.606, 22.046], [-1.562, 4.617, 24.168], [0.008, 3.663, 24.617], [0.145, 3.644, 21.247], [3.191, 1.816, 16.77], [3.197, 1.724, 18.636], [4.769, 0.905, 19.37], [4.785, 0.919, 16.204], [3.182, 1.818, 22.044], [3.17, 1.784, 24.011], [4.771, 0.916, 24.58], [4.777, 0.874, 21.368], [1.576, 4.603, 16.776], [1.468, 4.629, 18.648], [3.159, 3.661, 19.402], [3.151, 3.654, 16.231], [1.572, 4.589, 22.029], [1.526, 4.62, 23.942], [3.145, 3.67, 24.61], [3.064, 3.642, 21.514], [-0.008, 1.842, 27.118], [-0.007, 1.88, 29.029], [1.594, 0.921, 29.665], [1.573, 0.979, 26.502], [-1.572, 4.605, 27.083], [-1.466, 4.627, 29.022], [0.002, 3.684, 29.662], [0.045, 3.639, 26.492], [3.18, 1.815, 27.085], [3.182, 1.724, 28.95], [4.763, 0.914, 29.667], [4.78, 0.92, 26.485], [1.563, 4.608, 27.104], [1.457, 4.63, 28.977], [3.172, 3.672, 29.691], [3.131, 3.656, 26.571]]}, "run_times": ["r²SCAN+rVV10 relaxation of a strained layer in VASP, 2 runs (4 to 32 atoms): 84 to 1,562 s each on 16 vCPUs (AMD EPYC, Intel Xeon).", "r²SCAN and HSE06 levels of a strained layer in VASP, 2 runs (4 to 32 atoms): 319 to 2,046 s each on 16 vCPUs (AMD EPYC).", "r²SCAN levels of a strained layer, without and with spin–orbit coupling, in VASP, 2 runs (4 to 32 atoms): 88 to 566 s each on 16 vCPUs (AMD EPYC).", "r²SCAN relaxation of the superlattice in VASP, 2 runs (96 atoms): 2,451 to 3,529 s each on 60 vCPUs (AMD EPYC)."]}